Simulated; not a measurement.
{"formula": "LaBiCu2O2Se2", "space_group": "P4mm", "property": "point defect", "of": {"defect": "O on Se's site", "site": ["Se", "1b", 0.5, 0.5, 0.8223]}, "method": {"name": "r²SCAN supercell at one k-point, searched from several starting structures in PBEsol, corrected for its size, and set against HSE06's band edges", "program": "VASP 6.6.1, with our DFT code for the band edges and the permittivity, and pydefect 0.10.1 for the correction"}, "notes": ["O₂ is taken as no richer than at 1000 K and 1 bar, and all else is at 0 K.", "An electron that might trap itself beside it wasn't sought. Only the nearest neighbours are listed, so longer bonds may be left out.", "The remaining notes are on the crystal's structure and ground state.", "r²SCAN binds monovalent Cu in oxides too weakly against divalent Cu and the metal, by about 0.1 eV for each Cu atom in our test against measurement. So it makes Cu₂O unstable against CuO and Cu, though the real one is stable.", "The ground state's two gaps alone don't show whether spin–orbit coupling has inverted the bands.", "r²SCAN puts Cu's and Ag's filled d levels too high, so such a compound's gap is typically 0.6 to 1.1 eV too narrow, and can close.", "With spin–orbit coupling a gap in r²SCAN is usually too narrow, unless the bands are inverted, so it needn't be nearer the real one than the gap without."], "caution": "Some of these results are doubtful; see the notes after them.", "structure": {"cell": {"a": 3.994, "c": 8.902}, "sites": [["La", "1a", 0, 0, 0], ["Bi", "1b", 0.5, 0.5, 0.2795], ["Cu", "2c", 0.5, 0, 0.6483], ["O", "2c", 0.5, 0, 0.1498], ["Se", "1a", 0, 0, 0.4843], ["Se", "1b", 0.5, 0.5, 0.8223]], "relaxed_in": "r²SCAN", "starting_structure": "a calculated one from the Open Quantum Materials Database"}, "values": {"host_band_gap_eV": 1.01, "stable_charges": [0], "transition_levels": [], "formation_energy_with_fermi_level_at_valence_band_top_eV": {"0": 1.22, "-1": 3.07, "-2": 4.03}, "formation_energy_with_fermi_level_in_mid_gap_eV": 1.22, "growth_for_these_energies": {"favours_the_defect": "most", "chemical_potentials_from_elements_at_0_K_eV": {"O": -1.93, "Se": -0.48}, "in_equilibrium_with": ["the phases into which the crystal would decompose, in its place", "elemental Cu", "solid BiCuOSe from the Materials Project", "solid LaCuOSe from the Materials Project", "solid Cu₃Se₂ from the Materials Project", "solid La₃Bi₅O₁₂ (structure by analogy)"]}, "opposite_growth": {"chemical_potentials_from_elements_at_0_K_eV": {"O": -2.06, "Se": -0.48}, "in_equilibrium_with": ["the phases into which the crystal would decompose, in its place", "elemental Cu", "solid BiCuOSe from the Materials Project", "solid Cu₃Se₂ from the Materials Project", "solid Bi₂Se₃ from the Materials Project"], "adds_to_formation_energy_eV": 0.13}}, "ground_state": {"method": "r²SCAN", "program": "our DFT code", "energy_above_hull_meV_per_atom": 8, "magnetic_order": "none"}, "notes_on_the_results": {"notes": ["Charges from +2 to −2 were calculated, in a supercell of 64 atoms whose images lie 11.3 Å apart. There, at one mean-value k-point, away from Γ, VASP relaxed 20 defect structures with PBEsol, and then, with r²SCAN, the best at each charge that the defect held. A relaxation stops, often at its first step in the second functional, once it is predicted to gain under 4 meV more in the first or 8 meV in the second, and that gain is counted. One that runs out of steps may have up to 50 meV left. The size correction (after Kumagai and Oba) uses a static permittivity of 23 to 63 by axis, from our DFT code's perturbation theory with r²SCAN. That functional gives this crystal a direct gap of only 0.48 eV, so the permittivity is a rough one, from a coarse k-mesh that avoids the points of high symmetry. Of two sites it is on the one that is lowest at a charge of 0, by 0.54 eV in PBEsol. Its other charges were started only there, and on another site its levels may differ.", "Aligned by the mean electrostatic potential, HSE06's valence-band top lies 0.57 eV below r²SCAN's, and its conduction-band bottom 0.03 eV above r²SCAN's, whose gap is 0.41 eV with the supercell's settings. These values leave out spin–orbit coupling, which narrows the ground state's gap by 0.22 eV. Unless it is said below, a deep level stays put while those edges move, so its depth changes by that edge's shift.", "The defect is neutral at every Fermi level, with no level in the gap. No negative state was found to be stable in the gap (though the crossing (0/−2) lies only 0.40 eV inside the conduction band).", "At a charge of 0, it has 2 Cu at 1.86 to 2.28 Å and 2 La at 2.48 Å, where Se had 4 Cu at 2.53 Å and 4 La at 3.24 Å (of which 2 La are now 3.65 to 3.75 Å away and 2 Cu are now 3.33 to 3.87 Å away), and lies 0.9 Å off the site, and one Cu atom has moved 1.4 Å towards the defect's site.", "At a charge of −2 it or the atoms near it can rearrange, but the best such structure that was found misses being stable by 0.79 eV where it comes nearest: it has 1 Bi at 2.22 Å, 4 O at 2.57 to 2.60 Å and 4 La at 2.68 to 2.71 Å, where Se had 4 Cu at 2.53 Å and 4 La at 3.24 Å (of which 4 Cu are now 3.53 Å away), and lies 1.6 Å off the site.", "These energies put the crystal 8 meV per atom above its competing phases of other formulas, which is within the functional's error, so it is taken as level with them, which narrows the chemical potentials' range or fixes them.", "With the Fermi level at the valence-band top, the formation energy is 4.47 eV at a charge of +2. By these runs that charge is never stable, and in a larger cell the defect may not keep it."], "on_the_method": {"known_error": "This sort of defect wasn't checked systematically, but donors' levels deeper than 0.1 eV were 0.4 eV from measured ones on average, and anion vacancies' 0.6 eV; formation energies were 0.5 eV off for Schottky and Frenkel pairs, nearly all in halides, and a like calculation of neutral oxygen vacancies was 0.8 eV off."}}, "run_times": {"this_property": ["Our DFT code, r²SCAN single point, 2 runs (8 atoms): 7 s (64 k-points) and 7 s (294 k-points) on 4 vCPUs (AMD EPYC).", "Our DFT code, HSE06 single point with band energies (8 atoms, 147 k-points, bands at 1 k-point): 56 s on 16 vCPUs (AMD EPYC).", "Our DFT code, r²SCAN single point with band energies (8 atoms, 128 k-points, bands at 4 k-points): 9 s on 4 vCPUs (AMD EPYC).", "Our DFT code, r²SCAN DFPT permittivity and Born charges with their ground state (8 atoms, 64 k-points): 4.7 min on 4 vCPUs (AMD EPYC).", "Our DFT code, r²SCAN DFPT Γ-point phonons with their ground state (8 atoms, 64 k-points): 21 min on 4 vCPUs (AMD EPYC).", "pydefect, finite-size charge corrections, 19 runs: 2 s each on 4 vCPUs (AMD EPYC), summing to 38 s.", "Its runs, timed or not, include those on the perfect crystal, and any on an element, but not those behind its hull of competing phases."]}}